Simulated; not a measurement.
{"material": "amorphous SiO₂/largely crystalline HfO₂ with an oxide layer of 75% Ce and 25% Eu", "family": "dipole layers between amorphous silica and largely crystalline hafnia", "design": {"dopant": "Eu", "codopant": "Ce", "share": 75}, "added_cations_1e14_per_cm2": {"Ce": 5.44, "Eu": 1.81}, "method": "Learned potentials made this structure. NEP89 quenched the two films, and PET-MAD relaxed them, and then, with every mass set to 25 u, melted the middle of the stack at 5000 K, held it at 3200 K for 4.5 ps, cooled it to 1400 K in 9 ps and then to 100 K, and relaxed it. r²SCAN in VASP at 420 eV (PAW, Γ point, dipole correction) then relaxed it for up to 12 steps, towards 0.12 eV/Å. Atoms tagged 0 stayed where the potentials put them, and those tagged 2 moved as one body. A threshold shift is the vacuum step of a blank, which is the same stack with a layer of HfO₂, less this stack's. The learned potential is poor for open 4f shells, so it melted Y in place of Eu, and only the DFT relaxation tells the two apart. There Eu is trivalent, with its 4f electrons held in the core, so their levels are left out of the gap. Our DFT code has no PAW file of Eu, Gd or Yb with 4f in the core, so VASP calculated these cells. The undoped ones are our DFT code's.", "check_against_measurements": "This method missed its check: for six elements, differences between mean shifts were 0.32 V off, where 0.25 was allowed and predicting no change gives 0.44. That supports a large change's direction, and not its size. The other quantities are unchecked. No measured shift was compared for Ce. No measured shift was compared for Eu.", "limits": "There is no silicon channel, gate metal or fixed charge, and the layer was put at the interface by hand. The potentials have no explicit long-range electrostatics. PET-MAD's energies favour large dipoles more than r²SCAN's do, so it probably exaggerates differences between layers. The slab's free faces can set its gap. The melt's height is fixed by an assumed volume for each oxide, which the added thickness mostly repeats.", "note": "This is one small glass. Its step scatters from glass to glass by 0.6 to 1.2 V, depending on the layer, so only the mean of many is a prediction. A state's shares are of its weight inside VASP's PAW spheres, and another division would give other shares.", "zero_of_the_shifts": "The blank only adds HfO₂ to HfO₂, which should shift nothing, yet its vacuum step lies 0.26 ± 0.05 V from that of the stack with no layer, for an unknown cause. So the zero of these shifts is unsure by about that much, and those from the blank were mostly more negative than the measured ones.", "threshold_shift_of_all_cells_V": {"mean": -0.483, "standard_error": 0.062, "cells": 123, "mean_from_the_stack_with_no_layer": -0.203}, "r2SCAN": {"vacuum_step_hafnia_less_silica_eV": -1.331, "slab_gap_eV": 1.198, "highest_filled_state_shares": {"Si": 0.0, "O": 0.92, "Hf": 0.01, "Ce": 0.03, "Eu": 0.04}, "lowest_empty_state_shares": {"Si": 0.0, "O": 0.02, "Hf": 0.0, "Ce": 0.98, "Eu": 0.0}, "threshold_shift_V": -0.295, "largest_force_left_eV_per_angstrom": 0.219, "dopants": {"Ce": {"effective_coordination_number": 5.2, "oxygen_bond_angstrom": 2.241, "share_of_its_oxygens_on_Si": 0.57, "share_of_its_oxygens_on_Hf": 0.36}, "Eu": {"effective_coordination_number": 6.06, "oxygen_bond_angstrom": 2.337, "share_of_its_oxygens_on_Si": 0.58, "share_of_its_oxygens_on_Hf": 0.25}}, "Si_O_Si_bridges": 37, "oxygens_on_one_Si": 22, "O_O_bonds": 0}, "structure_from_the_learned_potentials": {"cell_angstrom": [10.5, 10.5, 29.0], "elements": "Si Si O O Si O O Si O Si Si Si O O O O Si Si O O O O Si O O O O O Si O Si O O O O O Si O Si O Si O O O O O O O O O Si O Si Si Si Si O Si O O O O O Si Si O O O O O O Si O O O O O O Hf O O O O O Hf O O Hf O Hf O O Hf O O O Hf Hf O Hf Hf O O Hf O O O O Hf Hf O Hf Hf Hf O O O O Hf O O O O O O O Hf O Hf Hf O O Hf O O O O Hf Hf Hf O Hf O O O Ce O O O O Ce O O O Eu O Ce O O O Ce O O Ce O Eu Ce", "tags": "10011110111001011101001010100101101010011100011111101000111000010011101011221221211222222111112112122221121222212121111222111111212221212121112211111111111111111111111", "positions_angstrom": [[5.37, 2.526, 16.228], [10.06, 7.42, 6.12], [2.42, 7.739, 7.258], [4.042, 7.969, 9.477], [10.29, 1.853, 10.214], [0.446, 3.137, 9.366], [6.152, 6.06, 9.666], [6.4, 3.985, 6.666], [7.816, 9.608, 18.335], [5.84, 8.714, 12.903], [10.403, 3.352, 12.893], [7.18, 6.887, 5.813], [9.618, 8.591, 7.171], [4.488, 2.479, 11.779], [2.889, 2.609, 8.182], [0.728, 8.983, 9.028], [6.047, 2.321, 11.365], [7.113, 4.711, 9.448], [6.654, 5.325, 5.723], [0.12, 4.73, 12.003], [2.307, 5.9, 5.462], [6.117, 7.909, 5.083], [5.086, 7.118, 10.418], [0.992, 3.598, 6.656], [3.918, 4.295, 9.864], [8.722, 7.001, 5.254], [1.791, 8.178, 11.22], [6.251, 1.048, 8.23], [8.091, 9.01, 7.536], [4.121, 6.374, 11.498], [3.432, 8.661, 8.108], [4.415, 9.181, 13.326], [6.516, 0.885, 10.736], [0.709, 1.144, 8.103], [6.432, 3.472, 10.255], [4.889, 4.062, 7.235], [9.535, 5.646, 11.154], [2.571, 5.163, 7.937], [4.986, 8.916, 5.708], [9.741, 9.041, 11.146], [1.378, 10.447, 8.942], [8.54, 6.26, 12.293], [0.806, 8.001, 5.215], [0.138, 6.085, 6.88], [6.625, 2.439, 6.085], [5.999, 8.128, 11.364], [8.832, 1.405, 9.558], [9.964, 2.284, 11.744], [0.995, 0.689, 10.38], [8.574, 4.844, 10.129], [0.985, 6.762, 14.923], [2.778, 10.134, 8.101], [0.432, 8.205, 10.424], [1.266, 2.675, 7.991], [3.678, 4.028, 8.302], [6.469, 0.862, 6.605], [6.311, 7.788, 16.581], [7.274, 7.482, 15.384], [0.203, 5.441, 15.455], [7.447, 4.266, 7.865], [7.717, 10.283, 6.549], [4.834, 8.659, 7.314], [3.55, 8.438, 5.021], [7.383, 0.63, 9.391], [1.484, 5.181, 6.711], [7.299, 7.582, 7.299], [6.961, 9.877, 13.129], [7.787, 9.578, 9.029], [7.612, 2.681, 18.366], [5.354, 0.035, 5.68], [6.956, 2.597, 12.701], [2.321, 7.546, 5.643], [10.456, 5.937, 18.193], [8.905, 1.04, 16.042], [3.604, 4.392, 23.928], [6.049, 7.886, 23.976], [2.568, 5.957, 18.371], [6.368, 6.134, 22.163], [7.485, 0.886, 22.443], [6.09, 1.07, 16.461], [3.648, 6.131, 21.967], [8.513, 8.511, 15.281], [4.987, 7.913, 20.114], [8.902, 9.634, 21.967], [7.486, 4.386, 22.449], [8.856, 7.887, 23.924], [3.602, 0.887, 23.919], [2.237, 7.884, 22.445], [6.044, 0.882, 23.968], [1.221, 4.417, 18.807], [2.538, 0.909, 20.299], [5.304, 9.608, 18.352], [9.192, 9.69, 19.772], [10.214, 7.901, 19.937], [8.85, 0.888, 23.92], [2.349, 6.458, 14.15], [3.919, 6.151, 19.886], [10.15, 6.134, 23.552], [2.532, 7.896, 20.278], [2.237, 4.386, 22.45], [4.902, 9.632, 23.547], [6.367, 2.636, 22.161], [1.122, 9.635, 22.165], [6.415, 4.399, 18.722], [5.055, 3.1, 17.759], [6.048, 4.381, 23.979], [10.497, 9.736, 18.036], [8.896, 2.64, 21.967], [4.899, 6.133, 23.555], [2.234, 0.886, 22.448], [3.647, 2.642, 21.969], [9.115, 6.117, 19.828], [7.489, 7.884, 22.449], [3.8, 2.649, 19.848], [1.118, 6.134, 22.158], [7.807, 0.877, 20.261], [5.364, 6.111, 18.433], [7.726, 7.759, 20.21], [9.068, 2.682, 19.817], [8.854, 4.392, 23.925], [3.65, 9.632, 21.963], [1.117, 2.635, 22.158], [4.016, 2.3, 15.368], [5.082, 4.714, 13.341], [5.071, 1.082, 19.778], [5.002, 4.289, 20.151], [1.323, 0.878, 18.43], [0.223, 7.834, 13.901], [10.149, 9.634, 23.554], [6.396, 7.92, 18.572], [0.799, 7.882, 23.975], [0.793, 0.886, 23.977], [4.899, 2.635, 23.554], [6.573, 3.393, 15.51], [0.797, 4.382, 23.975], [7.723, 4.391, 20.342], [3.606, 7.885, 23.917], [3.916, 9.688, 19.846], [10.148, 2.635, 23.552], [2.244, 1.603, 14.791], [1.141, 7.838, 16.184], [6.595, 0.734, 18.418], [6.373, 9.633, 22.156], [8.896, 6.136, 21.967], [6.517, 7.492, 13.878], [1.3, 7.844, 18.359], [9.465, 10.49, 13.716], [10.226, 3.176, 17.988], [10.343, 6.697, 10.232], [10.304, 1.023, 19.803], [3.505, 4.41, 11.925], [1.835, 10.319, 14.223], [7.83, 5.918, 15.366], [7.922, 5.726, 18.172], [2.465, 8.437, 13.145], [9.215, 3.462, 14.034], [9.169, 4.44, 16.458], [1.361, 2.947, 13.544], [2.586, 9.79, 18.323], [2.349, 2.704, 18.417], [7.038, 4.74, 13.55], [10.28, 4.378, 20.241], [1.219, 1.191, 16.404], [8.84, 8.572, 12.92], [2.508, 4.385, 20.384], [10.431, 9.829, 15.627], [7.791, 1.174, 14.473]]}, "structure_after_r2SCAN": {"cell_angstrom": [10.5, 10.5, 29.0], "elements": "Si Si O O Si O O Si O Si Si Si O O O O Si Si O O O O Si O O O O O Si O Si O O O O O Si O Si O Si O O O O O O O O O Si O Si Si Si Si O Si O O O O O Si Si O O O O O O Si O O O O O O Hf O O O O O Hf O O Hf O Hf O O Hf O O O Hf Hf O Hf Hf O O Hf O O O O Hf Hf O Hf Hf Hf O O O O Hf O O O O O O O Hf O Hf Hf O O Hf O O O O Hf Hf Hf O Hf O O O Ce O O O O Ce O O O Eu O Ce O O O Ce O O Ce O Eu Ce", "tags": "10011110111001011101001010100101101010011100011111101000111000010011101011221221211222222111112112122221121222212121111222111111212221212121112211111111111111111111111", "positions_angstrom": [[5.73, 2.415, 16.113], [10.06, 7.42, 6.12], [2.42, 7.739, 7.258], [4.069, 7.981, 9.475], [10.286, 1.789, 10.169], [0.442, 3.112, 9.372], [6.165, 6.025, 9.685], [6.4, 3.985, 6.666], [8.18, 9.544, 18.207], [6.131, 8.626, 12.889], [10.616, 3.229, 12.8], [7.18, 6.887, 5.813], [9.618, 8.591, 7.171], [4.544, 2.488, 11.858], [2.889, 2.609, 8.182], [0.766, 8.938, 8.935], [6.089, 2.325, 11.393], [7.165, 4.707, 9.449], [6.654, 5.325, 5.723], [0.355, 4.567, 11.863], [2.307, 5.9, 5.462], [6.117, 7.909, 5.083], [5.12, 7.12, 10.409], [0.992, 3.598, 6.656], [3.935, 4.3, 9.871], [8.722, 7.001, 5.254], [1.733, 8.408, 11.244], [6.251, 1.048, 8.23], [8.091, 9.01, 7.536], [4.076, 6.506, 11.515], [3.432, 8.661, 8.108], [4.747, 9.043, 13.476], [6.496, 0.884, 10.736], [0.709, 1.144, 8.103], [6.51, 3.493, 10.312], [4.889, 4.062, 7.235], [9.768, 5.52, 11.035], [2.571, 5.163, 7.937], [4.986, 8.916, 5.708], [9.61, 8.787, 10.904], [1.377, 10.421, 8.913], [8.831, 6.13, 12.223], [0.806, 8.001, 5.215], [0.138, 6.085, 6.88], [6.625, 2.439, 6.085], [6.106, 8.065, 11.34], [8.819, 1.371, 9.54], [9.997, 2.181, 11.725], [0.979, 0.624, 10.356], [8.67, 4.85, 10.044], [1.296, 6.456, 14.834], [2.778, 10.134, 8.101], [0.478, 8.148, 10.314], [1.266, 2.675, 7.991], [3.678, 4.028, 8.302], [6.469, 0.862, 6.605], [6.681, 7.631, 16.494], [7.667, 7.342, 15.313], [0.542, 5.171, 15.482], [7.447, 4.266, 7.865], [7.717, 10.283, 6.549], [4.834, 8.659, 7.314], [3.55, 8.438, 5.021], [7.363, 0.609, 9.393], [1.484, 5.181, 6.711], [7.299, 7.582, 7.299], [7.276, 9.775, 13.026], [7.747, 9.562, 9.021], [8.02, 2.578, 18.201], [5.354, 0.035, 5.68], [7.069, 2.557, 12.689], [2.321, 7.546, 5.643], [10.911, 5.901, 18.136], [9.349, 1.256, 15.805], [3.992, 4.305, 23.752], [6.437, 7.799, 23.8], [3.018, 5.851, 18.213], [6.757, 6.047, 21.988], [7.874, 0.799, 22.268], [6.524, 0.99, 16.306], [4.036, 6.044, 21.792], [8.869, 8.415, 15.246], [5.342, 7.858, 19.95], [9.291, 9.547, 21.791], [7.874, 4.298, 22.274], [9.245, 7.799, 23.749], [3.991, 0.8, 23.743], [2.625, 7.796, 22.27], [6.432, 0.794, 23.793], [1.621, 4.348, 18.644], [2.907, 0.824, 20.132], [5.671, 9.566, 18.204], [9.598, 9.622, 19.604], [10.574, 7.844, 19.767], [9.238, 0.801, 23.744], [2.538, 5.992, 13.882], [4.328, 6.058, 19.735], [10.539, 6.047, 23.377], [2.91, 7.809, 20.111], [2.625, 4.298, 22.274], [5.29, 9.545, 23.372], [6.756, 2.549, 21.986], [1.511, 9.548, 21.99], [6.803, 4.278, 18.59], [5.436, 2.946, 17.661], [6.436, 4.294, 23.804], [10.887, 9.676, 17.88], [9.284, 2.552, 21.792], [5.288, 6.046, 23.38], [2.622, 0.799, 22.272], [4.035, 2.555, 21.793], [9.519, 6.017, 19.661], [7.877, 7.797, 22.273], [4.176, 2.57, 19.699], [1.506, 6.046, 21.983], [8.188, 0.807, 20.096], [5.855, 6.024, 18.372], [8.096, 7.611, 20.018], [9.466, 2.598, 19.673], [9.243, 4.305, 23.75], [4.038, 9.545, 21.787], [1.505, 2.548, 21.982], [4.38, 2.186, 15.242], [5.346, 4.808, 13.113], [5.442, 1.003, 19.654], [5.375, 4.187, 19.999], [1.711, 0.81, 18.282], [0.512, 7.538, 13.847], [10.538, 9.546, 23.379], [6.754, 7.897, 18.461], [1.187, 7.795, 23.8], [1.181, 0.799, 23.801], [5.287, 2.547, 23.378], [6.889, 3.377, 15.439], [1.186, 4.295, 23.8], [8.1, 4.298, 20.186], [3.994, 7.798, 23.742], [4.274, 9.625, 19.685], [10.536, 2.548, 23.376], [2.626, 1.467, 14.595], [1.69, 7.604, 15.982], [6.956, 0.666, 18.304], [6.761, 9.546, 21.98], [9.284, 6.049, 21.791], [6.902, 7.396, 13.796], [1.707, 7.744, 18.199], [9.782, 10.354, 13.59], [10.634, 3.052, 17.881], [10.67, 6.544, 10.17], [10.689, 0.94, 19.657], [3.531, 4.459, 11.984], [2.198, 10.179, 14.09], [8.211, 5.79, 15.222], [8.43, 5.404, 17.961], [2.809, 8.159, 13.036], [9.437, 3.409, 13.928], [9.424, 4.029, 16.299], [1.572, 2.782, 13.422], [2.966, 9.725, 18.152], [2.73, 2.624, 18.272], [7.293, 4.732, 13.449], [10.669, 4.281, 20.082], [1.664, 1.126, 16.24], [9.177, 8.4, 12.859], [2.886, 4.306, 20.218], [10.836, 9.744, 15.497], [8.123, 1.088, 14.25]]}, "run_times": ["melt and quench of 2 cells with the learned potential PET-MAD, 64 runs (167 atoms): 2,068 to 5,262 s each on 4 vCPUs (AMD EPYC, Intel Xeon).", "r²SCAN relaxation in VASP, 128 runs (167 atoms): 1,281 to 13,931 s each on 16 vCPUs (AMD EPYC, Intel Xeon).", "HSE06 single point in VASP, 4 runs (167 atoms): 1,666 to 3,541 s each on 16 vCPUs (AMD EPYC, Intel Xeon)."]}